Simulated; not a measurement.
{"material": "amorphous Si₂₄S₅₃Se₁₃Te₁₀", "family": "infrared chalcogenide glasses", "design": {"base": "S", "second": "Si", "second_percent": 24, "third": "Se", "third_percent": 13, "fourth": "Te", "fourth_percent": 10}, "nominal_atomic_percent": {"S": 53.0, "Se": 13.0, "Si": 24.0, "Te": 10.0}, "method": "One cell of this glass, which learned potentials quenched from the melt and DFT then relaxed. One cell's values scatter about the glass's. The melts were cooled under a load, which was chosen to bring six trial glasses near their measured densities. So fast a quench leaves more disorder than a real glass has, and the composition may really crystallise or unmix. VASP then calculated the cells in r²SCAN+rVV10 at one k-point, without spin. A cell counts as relaxed if no force is over 0.15 eV/Å. A learned potential proposes how the ions follow a strain or a field, and directions in which it slides are pinned. That can leave one cell's modulus a fifth too high. The moduli are Voigt's averages, an upper bound. Neighbours are counted within 0.4 Å of the sum of their covalent radii but not across four-membered rings, and their means are over the atoms. The mean bond length averages each kind of bond's median. The formation energy is from the elements' crystals and molecules, whose runs had their own cutoff and k-meshes, with no correction. The electrons' responses are plain r²SCAN's. The spectrum is of independent electrons on a finer mesh, with the empty bands raised by HSE06's shift. Tauc's line is fitted where α is 100,000 to 400,000 per cm. The index is at 1550 nm, from that spectrum alone. The index leaves out the defects' absorption, below the Tauc gap or under 0.25 eV in r²SCAN. A nearly gapless cell's index can be a fifth from the others'.", "check_against_measurements": {"summary": "Against measurements on chalcogenide films and glasses, this method's mean error, and its root-mean-square error in a change, were: density 3% low and 4% (32 cases, and 1 with no value); Young's modulus 14% low and 20% (32 cases); index 7% high and 11% (18 cases); dielectric constant κ 4% high and 24% (8 cases, and 2 with no value); Tauc gap 22% low and 29% (27 cases). Over amorphous materials of all sorts, they were 1% high and 2% for 50 bond lengths, and 1% high and 13% for 53 coordination numbers. Between like materials the Tauc gap did no better than predicting no change. There were too few cases to judge dielectric constant κ. No formation energy or thermal conductivity was compared.", "properties": {"density": {"bar": "met", "least_change_taken_as_resolved": "10%"}, "Young's modulus": {"bar": "missed, with an error in a change of 20%, against a bar of 13% and 44% for predicting no change", "least_change_taken_as_resolved": "22%"}, "refractive index": {"bar": "missed, with an error in a change of 11%, against a bar of 3.5% and 22% for predicting no change", "least_change_taken_as_resolved": "13%"}, "mean bond length": {"bar": "missed, with an error in a change of 2.7% among films, against a bar of 2% and 22% for predicting no change", "least_change_taken_as_resolved": "4%"}, "mean coordination number": {"bar": "missed, with an error in a change of 13% (15% among films), against a bar of 10% and 69% for predicting no change", "least_change_taken_as_resolved": "17%"}}, "failed": {"Tauc gap, between like materials": "an error in a change of 29%, against a bar of 9% and 24% for predicting no change"}}, "atoms_in_the_cell": {"S": 53, "Se": 13, "Si": 24, "Te": 10}, "density_g_per_cm3": 2.562, "youngs_modulus_gpa": 9.661, "mean_coordination": 2.48, "mean_bond_length_angstrom": 2.206, "formation_energy_ev_per_atom": -0.414, "bulk_modulus_gpa": 8.575, "shear_modulus_gpa": 3.681, "failures": [], "structure_from_the_learned_potential": {"cubic_cell_side_angstrom": 14.428, "positions_angstrom": {"S": [[7.681, 6.928, 2.723], [10.014, 1.523, 12.224], [5.421, 5.262, 8.743], [9.322, 1.724, 5.586], [12.869, 10.536, 5.157], [12.372, 14.404, 5.482], [6.265, 6.142, 11.778], [8.758, 4.417, 9.967], [10.878, 6.457, 2.777], [5.996, 14.092, 2.693], [9.916, 9.808, 2.551], [9.784, 12.492, 11.19], [11.957, 3.197, 3.768], [10.447, 6.792, 7.752], [2.853, 6.54, 11.029], [11.956, 0.076, 14.406], [4.219, 2.021, 4.584], [4.787, 8.662, 9.573], [3.076, 10.305, 1.971], [2.548, 11.327, 7.167], [8.722, 3.613, 2.522], [12.139, 12.209, 2.569], [1.31, 9.662, 10.504], [9.473, 12.519, 5.284], [6.929, 10.51, 11.884], [14.276, 0.711, 2.577], [11.808, 0.449, 9.3], [12.784, 3.114, 10.898], [8.762, 11.793, 0.156], [6.117, 12.062, 3.016], [7.218, 14.048, 12.437], [5.962, 2.768, 11.199], [11.98, 10.301, 13.998], [9.089, 7.056, 6.251], [4.193, 7.36, 3.651], [3.359, 6.999, 0.55], [12.434, 3.289, 7.439], [1.439, 4.373, 7.702], [12.468, 9.204, 6.615], [1.659, 8.014, 7.302], [5.952, 12.114, 6.358], [13.8, 6.764, 9.234], [4.221, 12.328, 10.721], [3.212, 1.34, 1.559], [0.516, 2.338, 5.129], [12.373, 5.837, 13.39], [13.826, 9.08, 2.193], [8.774, 5.112, 5.519], [6.037, 9.277, 1.165], [2.166, 4.524, 2.99], [9.316, 8.138, 14.254], [3.685, 9.487, 12.815], [13.792, 5.812, 5.677]], "Se": [[0.402, 12.28, 0.56], [0.28, 9.955, 4.061], [12.504, 4.461, 0.709], [10.362, 12.258, 7.35], [5.35, 4.275, 1.876], [13.123, 14.097, 12.493], [13.983, 2.897, 14.243], [8.454, 0.865, 9.075], [2.608, 13.1, 3.902], [0.905, 1.443, 8.907], [10.044, 0.331, 2.61], [13.237, 10.232, 8.458], [4.832, 12.588, 14.156]], "Si": [[4.16, 8.495, 1.845], [3.722, 5.785, 2.273], [13.19, 1.494, 4.222], [4.926, 11.173, 12.356], [13.141, 2.113, 9.055], [3.679, 3.02, 2.766], [5.005, 11.113, 1.452], [3.133, 8.657, 10.923], [9.447, 7.825, 1.942], [8.177, 12.139, 12.555], [9.982, 2.352, 3.648], [8.89, 0.029, 11.182], [14.22, 3.853, 6.426], [6.686, 4.579, 10.36], [13.172, 10.874, 1.263], [13.243, 13.659, 1.449], [4.025, 0.326, 3.29], [9.082, 5.501, 3.458], [4.852, 6.633, 10.249], [11.904, 1.218, 11.313], [0.463, 6.264, 7.459], [10.022, 10.073, 0.432], [0.356, 8.637, 8.891], [10.309, 14.388, 4.854]], "Te": [[8.969, 10.266, 8.004], [6.692, 11.675, 8.613], [1.408, 4.372, 13.2], [2.146, 13.612, 6.356], [2.26, 13.348, 11.834], [9.276, 6.802, 9.845], [4.338, 10.414, 5.899], [0.633, 13.417, 9.673], [5.975, 1.317, 9.264], [0.137, 6.753, 13.679]]}}, "structure_relaxed_by_dft": {"cubic_cell_side_angstrom": 14.471, "positions_angstrom": {"S": [[7.668, 6.957, 2.87], [10.3, 1.567, 12.258], [5.6, 5.355, 8.931], [9.369, 1.703, 5.591], [12.973, 10.637, 5.241], [12.403, 14.427, 5.409], [6.36, 6.38, 11.937], [8.921, 4.595, 10.275], [10.862, 6.458, 2.903], [6.06, 14.1, 2.58], [9.935, 9.82, 2.666], [9.883, 12.536, 11.336], [11.957, 3.17, 3.659], [10.544, 6.838, 7.818], [2.944, 6.619, 11.108], [11.975, 14.404, 14.445], [4.16, 1.996, 4.387], [4.844, 8.767, 9.634], [3.115, 10.324, 1.947], [2.232, 11.556, 6.921], [8.657, 3.636, 2.634], [12.178, 12.198, 2.628], [1.363, 9.716, 10.469], [9.518, 12.541, 5.298], [6.967, 10.644, 11.946], [14.308, 0.667, 2.548], [11.854, 0.265, 9.352], [13.304, 2.785, 10.843], [8.806, 11.79, 0.245], [6.132, 12.101, 3.044], [7.411, 14.183, 12.647], [6.164, 2.95, 11.484], [12.0, 10.205, 14.16], [9.11, 7.067, 6.372], [4.134, 7.353, 3.57], [3.303, 7.05, 0.454], [12.447, 3.1, 7.449], [1.369, 4.327, 7.747], [12.482, 9.253, 6.633], [1.607, 7.983, 7.301], [5.858, 12.255, 6.484], [13.899, 6.762, 9.365], [4.311, 12.536, 10.822], [3.353, 1.372, 1.296], [0.466, 2.411, 5.064], [12.186, 5.808, 13.08], [13.895, 9.072, 2.339], [8.82, 5.13, 5.651], [6.056, 9.268, 1.139], [2.141, 4.492, 2.811], [9.307, 8.123, 14.436], [3.668, 9.634, 12.839], [13.683, 5.796, 5.824]], "Se": [[0.38, 12.214, 0.586], [0.328, 10.052, 4.139], [12.164, 4.452, 0.355], [10.413, 12.274, 7.358], [5.352, 4.352, 1.762], [13.274, 13.987, 12.613], [13.82, 2.928, 14.23], [8.563, 0.969, 9.275], [2.648, 13.106, 3.522], [0.864, 0.958, 8.47], [10.004, 0.31, 2.595], [13.225, 10.183, 8.517], [4.931, 12.645, 14.256]], "Si": [[4.152, 8.496, 1.77], [3.669, 5.814, 2.155], [13.205, 1.495, 4.166], [4.954, 11.288, 12.416], [13.251, 1.832, 8.946], [3.694, 3.034, 2.574], [5.061, 11.112, 1.472], [3.176, 8.729, 10.958], [9.44, 7.836, 2.082], [8.254, 12.218, 12.689], [9.979, 2.337, 3.644], [9.066, 0.066, 11.341], [14.194, 3.827, 6.469], [6.83, 4.769, 10.598], [13.208, 10.833, 1.354], [13.267, 13.622, 1.467], [4.062, 0.334, 3.052], [9.07, 5.516, 3.573], [4.957, 6.763, 10.373], [12.149, 1.071, 11.339], [0.416, 6.233, 7.546], [10.036, 10.052, 0.543], [0.371, 8.625, 8.923], [10.331, 14.414, 4.834]], "Te": [[8.93, 10.335, 8.02], [6.733, 11.792, 8.683], [1.209, 4.491, 13.258], [1.821, 13.746, 5.833], [2.385, 13.651, 11.892], [9.444, 6.943, 9.94], [4.193, 10.619, 5.968], [0.612, 13.312, 9.913], [6.11, 1.479, 9.571], [14.307, 6.816, 13.619]]}}, "run_times": ["melt and quench on a learned NEP in LAMMPS, and an anneal on PET-MAD-S 1.6, 6 runs (100 atoms): 736 to 1,701 s each on 4 vCPUs (AMD EPYC, Intel Xeon).", "r²SCAN+rVV10 relaxation in VASP, 6 runs (100 atoms): 482 to 2,722 s each on 16 vCPUs (AMD EPYC, Intel Xeon).", "r²SCAN response to a field in VASP, 3 runs (100 atoms): 1,553 to 2,717 s each on 16 vCPUs (AMD EPYC).", "r²SCAN+rVV10 force constants in VASP, 3 runs (100 atoms): 514 to 1,207 s each on 16 vCPUs (AMD EPYC, Intel Xeon).", "r²SCAN+rVV10 elastic constants in VASP, 5 runs (100 atoms): 809 to 6,068 s each on 16 vCPUs (AMD EPYC, Intel Xeon).", "HSE06 levels in VASP, 4 runs (100 atoms): 176 to 1,675 s each on 16 vCPUs (AMD EPYC).", "r²SCAN optical spectrum in VASP, 4 runs (100 atoms): 550 to 1,157 s each on 16 vCPUs (AMD EPYC, Intel Xeon).", "r²SCAN+rVV10 elastic constants in VASP, with no result: 1,926 s on 16 vCPUs (AMD EPYC).", "r²SCAN response to a field in VASP, with no result: 119 s on 16 vCPUs (Intel Xeon)."]}